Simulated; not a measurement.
{"formula": "Sr2IrGe2", "space_group": "C2/m", "property": "orbital make-up of the electronic states", "method": {"name": "r²SCAN, with Löwdin's projections of the states", "program": "our DFT code", "known_error": "In our tests on 61 crystals, our DFT code and VASP agreed within 0.05 eV on a centre and 1 point on a share nine times in ten, but another choice of orbitals often changes a share by 10 to 60% of itself, and typically moves a centre by 0.1 eV, or by 0.3 for an early metal's d and 0.7 for a metal's p."}, "notes": ["Our DFT code projects the states on free atoms' orbitals, made orthogonal by Löwdin's method, and our own script averages over energy, so counts and shares are approximate.", "A shell's centre is the mean energy of the middle 80% of its filled states, over all its element's atoms, and its marks are the means around their 10% and 90% points. Its count includes its share of the bonds, so a formally empty shell has one too.", "Energies are from the Fermi level, and states are counted down to −12 eV, or −17 for Ge 4s and Ge 4p. A shell may have gaps between its marks, so its centre is a mean and needn't be a level. Weight in a distant band can pull a mark far out, and the centre too.", "Densities of states are of both spins, and are converged to about 5%, except beside narrow peaks and in dips. Those at the Fermi level are averaged over about 0.1 eV, so beside a steep edge they take in its tail.", "The rest of the states lies in shells that aren't named, such as most elements' outer s, or in no orbital, as between the atoms. Most metals' empty p shells aren't projected on, so their neighbours' counts and shares take in part of that weight.", "The empty d shell of Sr is projected on for the shares, and not for the counts.", "The d shell of Sr is wide enough to take in part of the neighbours' states, so its weight at the Fermi level can be too high.", "These states are calculated without spin–orbit coupling, which would split Ir 5d."], "values": {"filled_shells": {"Ir 5d": {"electrons_per_atom": 8.3, "centre_eV": -2.61, "lower_mark_eV": -4.4, "upper_mark_eV": -1.0}, "Ge 4s": {"electrons_per_atom": 1.6, "centre_eV": -8.46, "lower_mark_eV": -9.9, "upper_mark_eV": -4.4}, "Ge 4p": {"electrons_per_atom": 3.3, "centre_eV": -2.41, "lower_mark_eV": -4.8, "upper_mark_eV": -0.5}}, "states_at_the_fermi_level_per_eV_per_atom": 0.51, "mean_states_per_eV_per_atom_in_ranges_from_the_fermi_level": {"−1.5 to 0 eV": 0.63, "−0.3 to 0 eV": 0.44, "0 to 0.3 eV": 0.54, "0 to 1.5 eV": 0.46}, "shares_at_the_fermi_level_percent": {"Ge 4p": 37, "Sr 4d": 30, "Ir 5d": 22, "Ge 4s": 2, "the rest": 9}, "states_at_the_fermi_level_per_eV_per_atom_of_its_element": {"Sr 4d": 0.38, "Ir 5d": 0.57, "Ge 4s": 0.024, "Ge 4p": 0.47}}, "structure": {"cell": {"a": 11.689, "b": 4.448, "c": 10.921, "beta": 118.63}, "sites": [["Sr", "4i", 0.0034, 0, 0.1658], ["Sr", "4i", 0.1857, 0, 0.6059], ["Ir", "4i", 0.2843, 0, 0.1581], ["Ge", "4i", 0.3091, 0, 0.9341], ["Ge", "4i", 0.4973, 0, 0.6234]], "relaxed_in": "r²SCAN", "starting_structure": "a calculated one from the Alexandria database"}, "ground_state": {"method": "r²SCAN", "program": "our DFT code", "energy_above_hull_meV_per_atom": 49, "magnetic_order": "none"}, "notes_on_the_results": {"notes": ["Within 1.5 eV of the Fermi level the density of states, per eV and atom and averaged over about 0.1 eV, is highest (0.90) at −1.05 eV. Within 1.5 eV of the Fermi level it is lowest (0.33) at +0.90 eV."]}, "run_times": {"this_property": ["Our DFT code, r²SCAN single point with density of states, 2 runs (10 atoms, 9×9×9 k-mesh, 16×16×16 k-mesh for the density of states): 1.9 to 2.1 min each on 16 vCPUs (AMD EPYC).", "Of these, the runs added for the analysis of the shells (methods run: r²SCAN) used 31 vCPU-minutes.", "Of these, the runs added for the analysis of the Fermi level (methods run: r²SCAN) used 33 vCPU-minutes.", "A calculation may also rest on runs that weren't added for it."]}}